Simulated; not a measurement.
{"fragment": "Co(tmeda)Cl2", "formula": "CoC6H16N2Cl2", "covered_by": "Si*, 24 in the cell, or 16.1 a nm²", "abbreviations": {"tmeda": "tetramethylethylenediamine, C6H16N2"}, "face": "CoSi₂(111)", "about": "Part of a network of reactions for the thermal atomic layer deposition of CoSi2 on itself. The slab was cut from the crystal at rev-vdW-DF2's lattice (a = 5.349 Å), and is 10.7 Å thick, with its lowest 50% of atoms held and Si outermost. In rev-vdW-DF2 it had the lowest surface energy of 18 endings of 9 low-index faces that aren't polar, each in its smallest cell, at chemical potentials midway between those of the film's equilibria with its two neighbouring solids. In rev-vdW-DF2's tests of this slab with Cl, CO and an adatom, a finer k-mesh than the energies' moved an energy of adsorption by up to 0.02 eV (1.6%), a wider cell (where the site was the same) by 0.01 eV (1.2%), and more held layers by 0.09 eV (7.5%), where the percentages are of those energies' mean size.", "method": "Plane-wave PAW DFT in our DFT code. rev-vdW-DF2 made the structures and vibrations, from starts that learned potentials proposed, and r²SCAN+rVV10, optB88-vdW and RPBE are single points on those structures. optB88-vdW is close kin to rev-vdW-DF2, so their agreement shows little. RPBE has no dispersion, so it binds large fragments too weakly, to the slab and to each other. A star marks what is adsorbed. Energies are electronic, with no zero-point energy unless they say so. PET-MAD ran with D3 dispersion. The slab is Co48Si96, with its lowest 72 atoms held, in a cell of 1.49 nm² by 32.5 Å, with a dipole correction. Its k-mesh is 2×2 shifted for structures and 3×3 shifted for energies, which are extrapolated from a Gaussian smearing of 0.2 eV. Each energy had a search for lower electronic states. rev-vdW-DF2's also tested for a magnet, and the other methods have spin only where it found one. In a bond or a structure the slab's atoms are marked (s) and the layer's (l), and z is from the slab's highest atom under the layer alone. Atoms count as bonded within 1.22 times the sum of their covalent radii plus 0.1 Å, and hollows of different stacking aren't told apart. The layer serves as the surface. Its atoms stay near their places in the lowest arrangement found in which all touch the slab, and none of the slab's moves by over about 1.8 Å. Each energy is taken against that layer alone. Whatever the equation names is added to the whole layer. Whether such a layer would form, or last at a process's temperature, isn't tested here.", "the_layer_alone_in_rev-vdW-DF2": {"copies_by_their_bonds": {"Si to 1 Si": 12, "Si to 1 Co and 3 Si": 12}, "contacts_of_bonding_length_between_copies": {"Si–Si": 36}}, "known_errors": ["Against 9 binding energies of H, O and small molecules on Ru, Rh and Ir, derived from measurements, the mean absolute error was 0.33 eV (29% of the mean size) in rev-vdW-DF2, 0.49 (43%) in r²SCAN+rVV10, 0.33 (29%) in optB88-vdW and 0.29 (25%) in RPBE. In rev-vdW-DF2, all of them were too strong. RPBE's error is mostly that of NH₃ and two alkanes, which it binds too weakly or not at all. In rev-vdW-DF2, 7 differences between them of over 0.2 eV (0.61 on average) were 25% off, and 100% had the right sign. So rev-vdW-DF2 missed our pass mark (0.2 eV and 25%, with differences under 50% off and 85% right in sign). Trends between faces are barely tested. No measured case had a halogen, a precursor or a large ligand, or was on Mo or a compound.", "In all 26 whole reactions that were checked against tabulated enthalpies (of metal halides, carbonyls and RuO₄), all four methods put the way from the gaseous precursor to the film too far uphill, by a mean 1.6 to 1.9 eV a molecule (47% to 57% of the mean size). Their spread doesn't show this error, and how it's shared among the steps is unknown.", "That check is of clean faces. Among spectators only two values were checked, water's binding among O on Ru and CO's barrier to burning among O on Rh (with 0.44 of a layer, against the measured 0.5), and the mean absolute error was 0.18 eV (20% of the mean size) in rev-vdW-DF2, 0.33 (37%) in r²SCAN+rVV10, 0.18 (21%) in optB88-vdW and 0.27 (30%) in RPBE. These are too few for a pass.", "A lower arrangement may exist. A fragment that is no step's reactant has seldom had such a start.", "Of 161 random states and tops on covered faces, a search twice as long from another seed found one lower by over 0.1 eV for 29 (18%), by 1.12 eV at most, and only a higher one for 25. It found one for 1 of the 2 that had none.", "In 14 random cases with no spin in the narrower cells, VASP's r²SCAN+rVV10 gave the saddles' heights over their two ends within 0.008 eV of this program's on average (1.0% of their mean size), and 0.04 eV at worst."], "search": "The learned potential PET-MAD relaxed 112 starts, and then 96 changes to the lowest. The starts brought the free molecule down onto the layer, and as that could bond its centre to the surface, 72 more were docked. Another learned potential relaxed the lowest again, with more starts. DFT relaxed 4 of the proposed structures.", "run_times": ["a search for a fragment's layers with the learned potential PET-MAD (179 atoms): 16,302 s on 16 vCPUs (Intel Xeon).", "anneals by molecular dynamics, and relaxations with a learned potential, and not DFT (168 atoms): 153 s on one shared H100.", "relaxations with a learned potential, and not DFT, 2 runs (168 to 195 atoms): 1 to 62 s each on one shared H100.", "rev-vdW-DF2 relaxation of a slab in our DFT code, 6 runs (168 to 195 atoms): 102 to 4,887 s each on 16 vCPUs (AMD EPYC).", "rev-vdW-DF2 single point on a slab in our DFT code, with a search for lower electronic states, 3 runs (168 atoms): 45 to 819 s each on 16 vCPUs (AMD EPYC, Intel Xeon).", "a search for a fragment's poses with the learned potential PET-MAD (195 atoms): 4,820 s on 16 vCPUs (Intel Xeon).", "r²SCAN+rVV10 single point on a slab in our DFT code, with a search for lower electronic states (168 atoms): 731 s on 16 vCPUs (Intel Xeon).", "optB88-vdW single point on a slab in our DFT code, with a search for lower electronic states (168 atoms): 122 s on 16 vCPUs (AMD EPYC).", "RPBE single point on a slab in our DFT code, with a search for lower electronic states (168 atoms): 120 s on 16 vCPUs (AMD EPYC)."]}